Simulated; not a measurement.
{"formula": "LaTaGe3", "space_group": "P6_3/mmc", "property": "electric field gradients and quadrupole couplings", "method": {"name": "r²SCAN", "program": "dft", "known_error": "In our tests on 74 crystals, 83 quadrupole couplings of various elements lay typically 10% from the measured ones, and within 25% four times in five, though small ones can be far off."}, "notes": ["The gradients are for atoms at rest. Vzz is the tensor's principal value of largest size. A coupling is the size of eQVzz/h, for the isotope's tabulated quadrupole moment Q (Stone, IAEA, INDC(NDS)-0833, 2021).", "Spin–orbit coupling is left out, which can move the gradients at and beside Ta. In our tests it moved some heavy elements' by next to nothing, and Bi's in Bi₂Se₃ by over half."], "caution": "Some of these results are doubtful; see the notes after them.", "values": {"sites": {"La": {"Vzz_1e21_V_per_m2": -0.27, "asymmetry": 0.0, "Vzz_axis": "along c", "isotope": "139La", "quadrupole_coupling_size_MHz": 1.36, "highest_NQR_line_MHz": 0.291}, "Ta": {"Vzz_1e21_V_per_m2": -17.4, "asymmetry": 0.0, "isotope": "181Ta", "quadrupole_coupling_size_MHz": 1333, "highest_NQR_line_MHz": 286}, "Ge": {"Vzz_1e21_V_per_m2": 5.22, "asymmetry": 0.47, "isotope": "73Ge", "quadrupole_coupling_size_MHz": 24.7, "highest_NQR_line_MHz": 4.05}}}, "structure": {"cell": {"a": 6.38, "c": 5.864}, "sites": [["La", "2c", "1/3", "2/3", 0.25], ["Ta", "2a", 0, 0, 0], ["Ge", "6h", 0.8001, 0.6002, 0.25]], "relaxed_in": "r²SCAN", "starting_structure": "a calculated one from the Alexandria database"}, "ground_state": {"method": "r²SCAN", "program": "dft", "energy_above_hull_meV_per_atom": 0, "magnetic_order": "none"}, "notes_on_the_results": {"notes": ["At Ta and Ge, a coarser mesh of k-points may change the gradient by up to a quarter, or by 0.04 × 10²¹ V/m² where it is small."]}, "run_times": {"this_property": ["r²SCAN single point with electric field gradients (10 atoms, 2,366 k-points): 16 s on 16 vCPUs (AMD EPYC).", "r²SCAN single point with electric field gradients (10 atoms, 1,100 k-points): 32 s on 4 vCPUs (AMD EPYC).", "Together these used 6.4 vCPU-minutes."]}}